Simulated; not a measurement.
{"formula": "ZrNb2Si", "space_group": "Cmcm", "property": "optical response and colour of a metal", "method": {"name": "r²SCAN", "program": "dft", "known_error": "In our tests on 21 metals, its reflectance near 633 nm missed the measured one by 4 percentage points in the median, but by 19 to 28 in copper, TiN and AuAl₂, and in an earlier test by 38 in VN."}, "notes": ["The spectrum is that of independent particles, without local fields or spin–orbit coupling. The free electrons' damping isn't calculated, but taken as 0.1 eV. The transitions between bands are smeared by 0.1 eV, and their lifetimes, which would smooth peaks and dips, are left out.", "A reflectance is a flat surface's at normal incidence, and the colour is that of its mirror reflection in daylight. They and ε are means over polarisations. The film is free-standing and has that mean ε, and the sunlight is AM1.5G. The sphere is far smaller than the wavelength, and a value for a range is a mean over photon energy. The dip is the lowest clear local minimum from 390 to 750 nm, and its place is only rough.", "The lowest plasmon is taken as the first energy at which ε₁ rises through zero with an ε₂ under 2, or under 5 if that zero is sharp. The strongest peak of energy loss can lie far higher. Over 8 eV ε₁ often grazes zero, so the plasmon can be many eV wide, and another zero could have counted. Its energy hasn't been tested against measurement."], "structure": {"cell": {"a": 3.595, "b": 10.053, "c": 8.13}, "sites": [["Zr", "4c", 0, 0.047, 0.25], ["Nb", "8f", 0, 0.3549, 0.0495], ["Si", "4c", 0, 0.7601, 0.25]], "relaxed_in": "r²SCAN", "starting_structure": "a calculated one from the Alexandria database"}, "values": {"unscreened_plasma_energy_of_free_electrons_eV": 3.23, "least_unscreened_plasma_energy_over_polarisations_eV": 2.74, "polarisation_of_plasmon_and_onset": "along c", "lowest_plasmon_eV": 18.44, "interband_onset_eV": null, "reflectance_percent": {"450 nm": 47, "550 nm": 55, "633 nm": 55, "650 nm": 55}, "permittivity_at_633_nm": {"ε1": 2.2, "ε2": 24}, "dip_in_reflectance": {"wavelength_nm": 440, "reflectance_percent": 46}, "interband_ε2": {"0.5 eV": 46, "0.75 eV": 43, "1 eV": 37, "1.25 eV": 30, "1.5 eV": 31, "2 eV": 24, "3 eV": 17, "5 eV": 11}, "colour_CIELAB": {"L*": 79, "a*": -2, "b*": 7, "C*": 7}, "sunlight_absorbed_by_an_opaque_piece_percent": 43, "daylight_through_a_10_nm_film_percent": 21, "width_of_hyperbolic_range_eV": 0.0, "absorption_of_a_small_sphere_in_water_um2_per_um3": {"400 to 700 nm": 13, "700 to 1350 nm": 4.4}, "mean_interband_ε2_from_800_to_2500_nm": 37}, "ground_state": {"method": "r²SCAN", "program": "dft", "energy_above_hull_meV_per_atom": 96, "magnetic_order": "none"}, "notes_on_the_results": {"notes": ["The free electrons' plasma energy is 3.23 eV (3.4 along a, 2.7 along b and 3.5 along c). The plasmon is given for light polarised along c, where the crystal conducts best. That polarisation's ε₁ first rises through zero at 1.16 eV, but with an ε₂ of 28 that is too damped to count as a plasmon. The lowest zero that is sharp, or has little loss, is the plasmon at 18.44 eV.", "For light polarised along c, the ε₂ of the transitions between bands is already over 1 at 0.3 eV, the lowest energy that is looked at, so no onset is given. A clear window, in which it stays under 1 just above the plasmon, is looked for only where the plasmon lies under 5 eV.", "At 633 nm, by axis, ε is 1.6 + 23i along a, −1.3 + 27i along b and 6.2 + 21i along c. Depending on the polarisation, it reflects 55% along a, 59% along b and 51% along c, a contrast of 9 points by the unrounded values.", "The absorption of a small sphere of it in water has no strong, clear peak between 0.5 and 5 eV, but rises to 48 μm² per μm³ by 5 eV. The sphere's plasmon needs ε₁ near −3.5 and a small ε₂.", "From 1.71 eV to 2.76 eV, ε₁ is negative for one polarisation and positive for another, and that is the widest of several such stretches. But to count as hyperbolic it has to be larger in size than ε₂ in both, and no such range is 0.05 eV wide. Within that stretch it comes nearest at 2.21 eV, where ε is −0.01 + 20i along a, −4.2 + 21i along b and 4.8 + 24i along c."]}, "run_times": {"this_property": ["r²SCAN single point with independent-particle optics (8 atoms, 432 k-points, 216-point k-mesh for the optics, 117 bands, k·p interpolation between the k-points): 1.9 min on 4 vCPUs (Intel Xeon)."]}}